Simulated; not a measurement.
{"formula": "NbNi14Al", "space_group": "P4/mmm", "property": "plasma frequency and Fermi velocity", "method": {"name": "r²SCAN", "program": "The DFT code and BoltzTraP2 26.3.1", "known_error": "In our tests on 28 metals, its plasma frequencies missed the measured ones by 13% in the median and were mostly too high, most of all in the magnets Fe and FeSn, at 1.7 and 2.6 times the measured."}, "notes": ["BoltzTraP2 interpolated the bands from 280 irreducible k-points. The sums over the Fermi surface are at 300 K, without spin–orbit coupling. The plasma frequency is Drude's, unscreened. All electrons are taken to have one mean free path λ, which isn't calculated. Correlations that make electrons heavier are left out.", "These are the figures of the magnetic order that is given, and can change much with that order.", "The remaining notes are on the crystal's structure and ground state.", "r²SCAN can give a metal moments that are too large, or that the real one lacks, and can choose the wrong order."], "values": {"plasma_frequency_eV": 2.95, "rms_fermi_velocity_1e5_m_per_s": 1.91, "resistivity_times_mean_free_path_1e-16_ohm_m2": 15.4, "lowest_plasma_frequency_eV": 2.46, "highest_plasma_frequency_eV": 3.17, "resistivity_times_mean_free_path_along_best_axis_1e-16_ohm_m2": 14.2, "resistivity_times_mean_free_path_along_worst_axis_1e-16_ohm_m2": 18.6, "spin_polarisation_of_current_percent": 47}, "structure": {"cell": {"a": 5.003, "c": 7.052}, "sites": [["Nb", "1a", 0, 0, 0], ["Ni", "1b", 0, 0, 0.5], ["Ni", "1d", 0.5, 0.5, 0.5], ["Ni", "2e", 0, 0.5, 0.5], ["Ni", "2f", 0, 0.5, 0], ["Ni", "8r", 0.2525, 0.2525, 0.2574], ["Al", "1c", 0.5, 0.5, 0]], "relaxed_in": "r²SCAN", "starting_structure": "a calculated one from the Alexandria database"}, "ground_state": {"method": "r²SCAN", "program": "dft", "energy_above_hull_meV_per_atom": 47, "magnetic_order": "ferromagnetic"}, "notes_on_the_results": {"notes": ["The plasma frequency is 3.17 eV in the ab plane and 2.46 along c, with a root mean square of 2.95.", "The resistivity times λ is 14.2 × 10⁻¹⁶ Ω m² in the ab plane and 18.6 along c, with a harmonic mean of 15.4.", "The mean plasma frequency is 2.53 eV for the majority spin and 1.52 eV for the minority spin, which add in squares. In these sums the two spins have 0.12 and 0.89 states per eV and atom, with root-mean-square velocities of 4.78 and 1.05 × 10⁵ m/s. With one relaxation time, the current's spin polarisation is 47%, in favour of the majority spin."]}, "run_times": {"this_property": ["r²SCAN single point with band energies, 7 runs (16 atoms, 1,176 k-points, spin-polarised): from 43 s (bands at 54 k-points) to 1.8 min (bands at 160 k-points) on 16 vCPUs, summing to 7.4 min.", "BoltzTraP2, band interpolation and Boltzmann transport, 3 runs (16 atoms): from 8 s (23 bands, 54 irreducible k-points) to 12 s (24 bands, 280 irreducible k-points) on 4 vCPUs (AMD EPYC), summing to 29 s.", "Together these used 2.0 vCPU-hours."]}}